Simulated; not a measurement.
{"formula": "Cu2U3O8(CO3)2(OH)2·4H2O", "space_group": "P-1", "property": "refractive index and optical absorption", "method": {"name": "r²SCAN+rVV10 by independent particles, moved to HSE06's gap, without excitons, local fields, phonons or spin–orbit coupling", "program": "dft", "known_error": "We have no test on magnets, and in our tests on 54 other crystals with direct gaps over 1.2 eV, it missed the refractive index measured below the gap by 3% on average."}, "notes": ["Spin–orbit coupling, which is left out, narrows the band gap by an estimated 0.13 eV, and may move the onsets by as much.", "The onsets share the error of HSE06's gap. In our tests on nine magnetic oxides of copper, HSE06's gap was always wider than the measured one, by 1.4 eV on average.", "Coordinates of k are in the reciprocal axes of the conventional cell.", "The remaining notes are on the crystal's structure and ground state.", "Without a U, the gap in r²SCAN+rVV10 of a compound with moments on an open d shell can be several times too narrow.", "With spin–orbit coupling a gap in r²SCAN+rVV10 is usually too narrow, so it needn't be nearer the real one than the gap without.", "r²SCAN+rVV10 can choose the wrong magnetic order, or give one to a crystal that really has none."], "caution": "The crystal's structure or ground state is in some doubt; see the notes after the results.", "values": {"refractive_index_at_long_wavelengths": 1.79, "electronic_permittivity": 3.19, "refractive_index_at_589_nm": 1.82, "refractive_index_at_589_nm_by_polarisation": {"at 42° from a": 1.79, "at 12° from c": 1.8, "at 44° from b": 1.87}, "birefringence_at_long_wavelengths": 0.078, "birefringence_at_589_nm": 0.081, "abbe_number": 30, "onset_of_direct_absorption_at_1_per_μm_eV": 3.95, "onset_above_band_gap_eV": 0.07, "onset_of_direct_absorption_at_10_per_μm_eV": 4.63, "direct_absorption_at_589_nm_per_μm": 0, "efficiency_of_an_ideal_solar_cell_0.5_μm_thick_by_direct_absorption_percent": 0.0}, "structure": {"cell": {"a": 6.905, "b": 7.724, "c": 7.709, "alpha": 89.93, "beta": 91.81, "gamma": 94.54}, "sites": [["Cu", "2i", 0.2641, 0.4967, 0.4939], ["U", "1a", 0, 0, 0], ["U", "2i", 0.4819, 0.862, 0.8035], ["H", "2i", 0.1658, 0.6684, 0.2211], ["H", "2i", 0.1841, 0.3199, 0.7728], ["H", "2i", 0.3247, 0.4871, 0.8218], ["H", "2i", 0.3672, 0.6013, 0.1848], ["H", "2i", 0.5279, 0.2417, 0.5401], ["C", "2i", 0.03, 0.2295, 0.3184], ["O", "2i", 0.0039, 0.8052, 0.1378], ["O", "2i", 0.0383, 0.3337, 0.4454], ["O", "2i", 0.1332, 0.8416, 0.7422], ["O", "2i", 0.1798, 0.1858, 0.239], ["O", "2i", 0.2503, 0.575, 0.25], ["O", "2i", 0.2885, 0.4014, 0.7302], ["O", "2i", 0.3153, 0.0126, 0.9913], ["O", "2i", 0.4583, 0.68, 0.5597], ["O", "2i", 0.4435, 0.6648, 0.9324], ["O", "2i", 0.5166, 0.0544, 0.6732]], "relaxed_in": "r²SCAN+rVV10", "starting_structure": "a measured one from the Crystallography Open Database"}, "ground_state": {"method": "r²SCAN+rVV10", "program": "dft", "energy_above_hull_meV_per_atom": 4, "magnetic_order": "ferromagnetic", "kind_of_order_is_decided_in_this_method": false}, "notes_on_the_results": {"notes": ["Every transition is moved up by 2.22 eV, which makes the least direct gap 3.92 eV, as in HSE06. The band gap in HSE06 is 3.88 eV, and without phonons nothing is absorbed between the two.", "The transition across r²SCAN+rVV10's least direct gap, at the zone-boundary point k = (0.5, 0, 0), is forbidden or nearly so: its Kane energy 2|p|²/m is under 0.01 eV. No transition at that point up to 3.0 eV higher has a mean Kane energy of 1 eV.", "Some polarisation reaches 1 per μm at 3.93 eV, and at 4.54 eV all of them do, a spread of 0.61 eV. The first polarisation lies at 39° from a and the last at 41° from b, 88° apart.", "Up to 11 eV, the mean ε₂, smoothed by 0.1 eV, has 5 peaks, of which the lowest in energy and the most prominent are 2.4 at 5.4 eV, 1.5 at 8.2 eV, 2.6 at 9.3 eV and 2.4 at 10.2 eV.", "The shift exceeds the gap that it corrects, so the strength of the absorption near the edge is uncertain. Where that absorption is strong, the index is uncertain too, even at long wavelengths. In a magnet one shift for all transitions is crude, and those within an ion's own shell, which colour many such crystals, are missing. Local fields would lower the index and the absorption most for light polarised perpendicular to its layers. In our tests on four layered semiconductors, that index less the one within the layers was 0.2 to 0.6 too high, so a large birefringence may be half the real one, and a small one many times too small or of the wrong sign. If p, d or f levels of uranium form a band edge, spin–orbit coupling mixes them, which can brighten a weak or forbidden transition, though not one that parity forbids, and can shrink the spread between polarisations. r²SCAN+rVV10 misplaces the f levels of uranium, so the transitions from or to them are unreliable.", "A uranyl group also absorbs light from about 2.5 eV (Skrodzki et al., 2018, Sci. Rep. 8, 11629), by an excitation within the group, which a band gap leaves out.", "The remaining notes are on the crystal's structure and ground state.", "The magnetic order is undecided, since the lowest states are too close to rank with confidence.", "The gap depends on the order: in r²SCAN+rVV10 and on the same k-points, another state, with opposed spins and no net moment, has a gap that is 0.08 eV wider."]}, "run_times": {"this_property": ["HSE06 single point with band energies (37 atoms, 3×3×3 k-mesh, bands at 8 k-points, spin-polarised): 17 min on 16 vCPUs (AMD EPYC).", "r²SCAN+rVV10 single point with independent-particle optics, 2 runs (37 atoms, 120 k-points, spin-polarised): 2.4 min (1 k-point for the optics, 86 empty bands) and 57 min (132 empty bands, k·p interpolation between the k-points) on 16 vCPUs (AMD EPYC).", "Together these used 20 vCPU-hours."]}}